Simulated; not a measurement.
{"formula": "Rb4CoO4", "space_group": "P-1", "property": "band gap", "method": {"name": "HSE06, without phonons or spin–orbit coupling", "program": "dft", "known_error": "In our tests on 44 magnetic insulators of 3d metals, HSE06 missed the measured gap, mostly an edge of absorption, by 0.7 eV on average, and was usually too wide."}, "notes": ["Whether the gap is direct is judged in the zone of the magnetic cell, which is twice as large as the crystal's primitive cell and folds its bands.", "Excitations within a partly filled d shell can absorb light far below this gap.", "The remaining notes are on the crystal's structure and ground state.", "r²SCAN+U can choose the wrong magnetic order, or give one to a crystal that really has none."], "caution": "The crystal's structure or ground state is in some doubt; see the notes after the results.", "structure": {"cell": {"a": 6.844, "b": 6.834, "c": 9.343, "alpha": 74.01, "beta": 83.42, "gamma": 63.87}, "sites": [["Rb", "2i", 0.2515, 0.4228, 0.1374], ["Rb", "2i", 0.3002, 0.2641, 0.542], ["Rb", "2i", 0.1787, 0.881, 0.3624], ["Rb", "2i", 0.268, 0.0057, 0.9335], ["Co", "2i", 0.2322, 0.6361, 0.7545], ["O", "2i", 0.0558, 0.7612, 0.896], ["O", "2i", 0.0472, 0.6492, 0.6244], ["O", "2i", 0.4346, 0.3506, 0.8277], ["O", "2i", 0.3565, 0.8234, 0.6629]], "relaxed_in": "r²SCAN+U (U = 2.3 eV on Co)", "starting_structure": "a calculated one from the Open Quantum Materials Database"}, "values": {"band_gap_eV": 3.29, "gap_type": "indirect, but nearly direct", "least_direct_gap_eV": 3.3, "sizes_of_the_largest_moments_within_atomic_spheres_μB": {"Co": 3.07, "O": 0.38}}, "ground_state": {"method": "r²SCAN+U", "program": "dft", "energy_above_hull_meV_per_atom": 0, "band_gap_eV": 2.06, "magnetic_order": "antiferromagnetic"}, "notes_on_the_results": {"notes": ["The remaining notes are on the crystal's structure and ground state.", "The crystal's relaxation moved far from the starting structure."]}, "run_times": {"this_property": ["HSE06 single point with band energies (36 atoms, 12 k-points, bands at 6 k-points, spin-polarised): 90 s on 32 vCPUs (Intel Xeon)."]}}